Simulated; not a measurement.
{"formula": "MgHgZn2S4", "space_group": "I-42m", "property": "Seebeck coefficient against doping and temperature", "of": {"carriers": "holes"}, "method": {"name": "Boltzmann equation at a constant relaxation time, on r²SCAN's bands with spin–orbit coupling", "program": "The DFT code and BoltzTraP2 26.3.1"}, "notes": ["BoltzTraP2 interpolated the bands from 172 k-points that symmetry leaves distinct, and misses further points near the edges by about 1 meV.", "Each mass is that of one parabolic band with as many holes and the same conductivity or Seebeck coefficient.", "The values without an axis are for grains of all orientations side by side.", "While one sign of carrier conducts, the coefficient depends on how the relaxation time changes with energy, and not on its length. The second set of values has scattering in proportion to the density of states, which in doped crystals missed measurements by more, nearly always falling short, and sometimes had the wrong sign.", "Doping only moves the Fermi level in the static crystal's bands, which is crude at 10²¹ per cm³. Phonon drag and polarons are left out, and whether the crystal can be so doped or so heated isn't calculated.", "The remaining notes are on the crystal's structure and ground state.", "The gap in r²SCAN is typically 20 to 30% too narrow, by our tests."], "caution": "Some of these results are doubtful; see the notes after them.", "values": {"net_doping_per_cm3": [1e+18, 1e+19, 1e+20, 1e+21], "seebeck_coefficient_microvolt_per_K": {"300 K": [590, 394, 211, 83], "600 K": [706, 509, 315, 145], "900 K": [766, 568, 372, 187]}, "seebeck_coefficient_with_scattering_by_density_of_states_microvolt_per_K": {"300 K": [499, 305, 136, 48], "600 K": [623, 425, 236, 91], "900 K": [690, 492, 298, 128]}, "seebeck_coefficient_by_axis_microvolt_per_K": {"a": {"300 K": [586, 389, 207, 83], "600 K": [704, 506, 313, 146], "900 K": [765, 567, 371, 186]}, "c": {"300 K": [600, 404, 221, 82], "600 K": [712, 514, 319, 145], "900 K": [768, 570, 373, 187]}}, "conductivity_over_relaxation_time_1e18_per_ohm_m_s": {"300 K": [0.029, 0.29, 2.8, 25], "600 K": [0.026, 0.26, 2.6, 25], "900 K": [0.025, 0.25, 2.5, 24]}, "conductivity_over_relaxation_time_by_axis_1e18_per_ohm_m_s": {"a": {"300 K": [0.03, 0.3, 2.9, 25], "600 K": [0.027, 0.27, 2.7, 25], "900 K": [0.025, 0.25, 2.5, 24]}, "c": {"300 K": [0.026, 0.26, 2.6, 25], "600 K": [0.025, 0.25, 2.5, 24], "900 K": [0.024, 0.24, 2.4, 23]}}, "fermi_level_below_the_valence_band_top_eV": {"300 K": [-0.1, -0.04, 0.03, 0.15], "600 K": [-0.28, -0.16, -0.03, 0.13], "900 K": [-0.48, -0.3, -0.12, 0.1]}, "conductivity_mass_in_electron_masses": {"300 K": [0.97, 0.98, 1.0, 1.1], "600 K": [1.1, 1.1, 1.1, 1.1], "900 K": [1.1, 1.1, 1.1, 1.2]}, "seebeck_mass_in_electron_masses": {"300 K": [2.1, 2.1, 2.3, 2.9], "600 K": [2.6, 2.6, 2.7, 2.9], "900 K": [2.8, 2.8, 2.8, 2.8]}, "highest_power_factor_over_relaxation_time_1e10_W_per_m_K2_s": {"300 K": 18, "600 K": 52, "900 K": 82}, "doping_at_that_power_factor_per_cm3": {"300 K": 8e+20, "600 K": 1e+21, "900 K": 1e+21}, "seebeck_coefficient_at_that_power_factor_microvolt_per_K": {"300 K": 93, "600 K": 145, "900 K": 187}, "with_a_coefficient_of_at_least_100_microvolt_per_K": {"highest_power_factor_over_relaxation_time_1e10_W_per_m_K2_s": {"300 K": 18}, "doping_at_that_power_factor_per_cm3": {"300 K": 7e+20}, "seebeck_coefficient_at_that_power_factor_microvolt_per_K": {"300 K": 102}}, "gap_of_these_bands_eV": 2.05}, "structure": {"cell": {"a": 5.544, "c": 11.337}, "sites": [["Mg", "2a", 0, 0, 0], ["Hg", "2b", 0, 0, 0.5], ["Zn", "4d", 0, 0.5, 0.25], ["S", "8i", 0.2406, 0.2406, 0.1358]], "relaxed_in": "r²SCAN", "starting_structure": "a calculated one from the Alexandria database"}, "ground_state": {"method": "r²SCAN", "program": "dft", "energy_above_hull_meV_per_atom": 31, "magnetic_order": "none"}, "notes_on_the_results": {"notes": ["The bands have a gap of 2.05 eV, against a gap of 2.06 eV without spin–orbit coupling.", "Within 0.3 eV of their top, the valence bands have maxima at Γ (one valley), at Γ (one valley, 0.02 eV lower) and at Γ (one valley, 0.10 eV lower).", "The highest power factor is sought among the dopings of 10¹⁷ to 10²¹ per cm³ that give the coefficient the carriers' own sign, and leave the Fermi level within 0.5 eV of the gap. At 600 and 900 K it is still rising at one of those limits. At 300 K its coefficient is under 100 μV/K in size, so the carriers' own conduction of heat would leave a poor thermoelectric."], "on_the_method": {"known_error": "In our only tests with gaps over 1 eV in r²SCAN, on three oxides and TiCoSb, whose gaps reach 2.2 eV, it fell short of all 14 measured coefficients, typically by a third."}}, "run_times": {"this_property": ["r²SCAN+SOC single point with band energies, 3 runs (8 atoms, 75 k-points): from 11 s (bands at 30 k-points) to 22 s (bands at 79 k-points) on 16 vCPUs (AMD EPYC), summing to 51 s.", "BoltzTraP2, band interpolation and Boltzmann transport (8 atoms, 14 bands, 172 irreducible k-points): 6 s on 4 vCPUs (AMD EPYC).", "BoltzTraP2, band interpolation and search for valleys (8 atoms, 14 bands, 172 irreducible k-points): 3 s on 4 vCPUs (AMD EPYC).", "Together these used 14 vCPU-minutes."]}}